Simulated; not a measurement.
{"formula": "BaY2Ag3", "space_group": "P4/mmm", "property": "relaxed structure and formation energy", "method": {"name": "r²SCAN", "program": "dft", "known_error": "On alloys and other crystals with few anions or none in our tests, it missed measured formation enthalpies by 0.05 eV per atom and volumes by 1.5% on average. Its competing phases and elements may have used any of our builds. Put on one zero, their energies agreed within 0.13 meV per atom in nine of ten, but about one magnetic run in fifty ended in another state."}, "notes": ["A learned potential took the relaxation's first steps, and DFT finished it. No distortion of lower symmetry was looked for, except any that an order of spins or orbitals brings, so the crystal may be unstable against one.", "The hull is built from a list of measured and predicted phases of these elements, in the same method. Most of those were relaxed by a learned potential and then loosely by DFT, which in a few left the potential's cell as it was.", "In our tests the cohesive energies of 22 transition metals missed by 0.4 eV per atom on average, and a compound carries its elements' errors in proportion.", "The states at the Fermi level are averaged over about 0.1 eV.", "A label such as Ag1 counts that element's sites, in the structure's order.", "The formation energy is relative to bcc Ba, hcp Y (ferromagnetic in r²SCAN, unlike the real metal; the moments lower that metal by about 40 meV per Y atom) and fcc Ag.", "Our list of phases has no other structure of this formula, so none was compared."], "values": {"formation_energy_eV_per_atom": -0.267, "energy_above_hull_meV_per_atom": 37, "cohesive_energy_eV_per_atom": 3.42, "band_gap_eV": 0.0, "states_at_fermi_level_per_eV_per_atom": 0.72, "unenhanced_sommerfeld_coefficient_mJ_per_K2_per_mol_of_atoms": 1.7, "density_g_per_cm3": 6.64, "volume_Å3_per_atom": 26.61, "magnetic_order": "none", "dimensions_of_bonding": 3, "is_polar": false, "nearest_neighbours_Å": {"Y–Ag": 3.05, "Ba–Ag": 3.58}, "neighbours": {"Ba": "8 Ag at 3.58 Å, 4 Ba at 3.75 Å and 2 Y at 3.92 Å", "Y": "8 Ag (4 at 3.05 and 4 at 3.18 Å), 5 Y (1 at 3.53 and 4 at 3.75 Å) and 1 Ba at 3.92 Å", "Ag1": "8 Y at 3.18 Å and 6 Ag (2 at 3.28 and 4 at 3.75 Å)", "Ag2": "4 Y at 3.05 Å, 5 Ag (1 at 3.28 and 4 at 3.75 Å) and 4 Ba at 3.58 Å"}, "lowest_mixture_of_other_formulas": [{"formula": "YAg", "space_group": "Pm-3m", "share_of_atoms": 0.667, "formation_energy_eV_per_atom": -0.323, "structure_is_from": "the Materials Project"}, {"formula": "BaAg", "space_group": "Pnma", "share_of_atoms": 0.333, "formation_energy_eV_per_atom": -0.267, "structure_is_from": "the Materials Project"}], "energy_above_that_mixture_meV_per_atom": 37}, "structure": {"cell": {"a": 3.749, "c": 11.361}, "sites": [["Ba", "1a", 0, 0, 0], ["Y", "2g", 0, 0, 0.3447], ["Ag", "1d", 0.5, 0.5, 0.5], ["Ag", "2h", 0.5, 0.5, 0.2112]], "relaxed_in": "r²SCAN", "before_relaxation": {"source": "a calculated one from the Alexandria database", "space_group": "P4/mmm", "cell": {"a": 3.762, "c": 11.497}, "sites": [["Ba", "1a", 0, 0, 0], ["Y", "2g", 0, 0, 0.3428], ["Ag", "1d", 0.5, 0.5, 0.5], ["Ag", "2h", 0.5, 0.5, 0.2088]]}}, "notes_on_the_results": {"notes": ["No lower state came from starting with parallel or opposed spins."]}, "run_times": {"relaxation_and_ground_state": ["The learned potential PET-MAD, first guess at the structure, which DFT may not use (6 atoms): 13 s on 4 vCPUs (AMD EPYC).", "r²SCAN single point, 12 runs: from 6 s (6 atoms, 196 k-points, light settings) to 30 s (12 atoms, 98 k-points, spin-polarised, light settings) on 4 vCPUs (AMD EPYC), summing to 2.8 min.", "r²SCAN single point (12 atoms, 128 k-points, spin-polarised, light settings): 11 s on 16 vCPUs (AMD EPYC).", "r²SCAN relaxation (6 atoms, 256 k-points, 4 steps): 20 s on 4 vCPUs (AMD EPYC).", "r²SCAN relaxation (6 atoms, 588 k-points, 4 steps): 10 s on 16 vCPUs (AMD EPYC).", "r²SCAN single point with band energies (6 atoms, 288 k-points, bands at 149 k-points): 20 s on 4 vCPUs (AMD EPYC).", "Together these used 20 vCPU-minutes."]}}